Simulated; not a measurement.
{"material": "amorphous Hf₅₃Lu₃₀Y₁₇ oxide", "family": "amorphous high-κ oxides", "design": {"base": "Hf", "second": "Lu", "second_percent": 30, "third": "Y", "third_percent": 17, "fourth": null, "fourth_percent": 0, "nitrogen": 0}, "nominal_atomic_percent": {"Hf": 19.17, "Lu": 10.85, "O": 63.83, "Y": 6.15}, "method": "One cell of this glass, which learned potentials quenched from the melt and DFT then relaxed. One cell's values scatter about the glass's. Springs kept the hot anions from pairing. So fast a quench leaves more disorder than a real glass has, and the composition may really crystallise or unmix. VASP then calculated the cells in r²SCAN+rVV10 at one k-point, without spin. A cell counts as relaxed if no force is over 0.15 eV/Å. A learned potential proposes how the ions follow a strain or a field, and directions in which it slides are pinned. That can leave one cell's modulus a fifth too high. The moduli are Voigt's averages, an upper bound. Neighbours are counted within 1.32 times the cation's usual distance to its three nearest anions, and their means are over the cations. The mean bond length averages each kind of bond's median. The formation energy is from the elements' crystals and molecules, whose runs had their own cutoff and k-meshes, with no correction. The electrons' responses are plain r²SCAN's. The spectrum is of independent electrons on a finer mesh, with the empty bands raised by HSE06's shift. Tauc's line is fitted where α is 30,000 to 200,000 per cm, and no gap is given where it ends well below the cells' lowest transitions. The index is at 633 nm, from ε∞ in a finite field, with that spectrum's dispersion.", "check_against_measurements": {"summary": "Against measurements on dense films and bulk glasses of oxides and oxynitrides, this method's mean error, and its root-mean-square error in a change, were: density 1% low and 5% (45 cases); Young's modulus 18% low and 21% (29 cases); index 1% high and 3% (34 cases); dielectric constant κ 3% low and 37% (76 cases); Tauc gap 13% low and 23% (31 cases, and 1 with no value). Over amorphous materials of all sorts, they were 1% high and 2% for 50 bond lengths, and 1% high and 13% for 53 coordination numbers. No formation energy or thermal conductivity was compared.", "properties": {"density": {"bar": "met", "least_change_taken_as_resolved": "12%"}, "Young's modulus": {"bar": "missed, with an error in a change of 21% (23% among films), against a bar of 11% and 64% for predicting no change", "least_change_taken_as_resolved": "26%"}, "refractive index": {"bar": "missed, with an error in a change of 4.1% among films, against a bar of 3.5% and 19% for predicting no change", "least_change_taken_as_resolved": "7%"}, "dielectric constant κ": {"bar": "missed, with an error in a change of 37% (45% among films), against a bar of 15% and 90% for predicting no change", "least_change_taken_as_resolved": "57%"}, "Tauc gap": {"bar": "missed, with an error in a change of 23%, against a bar of 9% and 39% for predicting no change", "least_change_taken_as_resolved": "26%"}, "mean bond length": {"bar": "missed, with an error in a change of 2.7% among films, against a bar of 2% and 22% for predicting no change", "least_change_taken_as_resolved": "4%"}, "mean coordination number": {"bar": "missed, with an error in a change of 13% (15% among films), against a bar of 10% and 69% for predicting no change", "least_change_taken_as_resolved": "17%"}}}, "atoms_in_the_cell": {"Hf": 19, "Lu": 11, "O": 62, "Y": 5}, "density_g_per_cm3": 8.669, "youngs_modulus_gpa": 130.154, "mean_coordination": 6.286, "mean_bond_length_angstrom": 2.18, "formation_energy_ev_per_atom": -3.761, "bulk_modulus_gpa": 120.816, "shear_modulus_gpa": 49.284, "failures": [], "structure_from_the_learned_potential": {"cubic_cell_side_angstrom": 10.922, "positions_angstrom": {"Hf": [[7.564, 3.316, 2.231], [1.283, 7.808, 6.492], [6.826, 2.063, 10.318], [4.93, 8.079, 1.389], [3.441, 10.258, 5.219], [8.022, 9.794, 1.495], [1.179, 4.96, 1.391], [6.415, 0.693, 7.328], [0.241, 4.105, 7.843], [10.454, 1.91, 2.068], [7.874, 0.544, 4.357], [6.82, 7.363, 9.694], [5.643, 7.369, 4.503], [1.554, 10.165, 8.654], [2.257, 2.053, 4.027], [9.723, 0.861, 9.936], [2.253, 7.622, 3.154], [9.391, 4.553, 10.498], [0.697, 4.953, 4.742]], "Lu": [[6.342, 4.599, 8.186], [2.105, 10.619, 1.397], [8.603, 6.744, 6.664], [1.896, 2.488, 10.348], [5.008, 1.087, 2.135], [8.373, 6.458, 3.061], [9.32, 9.867, 6.992], [8.706, 3.634, 5.322], [10.606, 9.665, 3.689], [3.292, 5.291, 6.468], [4.642, 8.308, 7.724]], "O": [[9.301, 0.159, 2.511], [4.705, 8.087, 10.084], [2.161, 3.772, 8.383], [3.108, 6.792, 7.946], [2.289, 9.647, 10.347], [7.731, 3.772, 9.632], [7.569, 7.342, 4.951], [0.477, 0.927, 0.303], [5.431, 1.913, 8.871], [7.271, 2.062, 5.882], [10.681, 3.439, 6.034], [9.687, 5.53, 4.663], [9.33, 9.93, 10.745], [0.138, 6.059, 0.166], [7.419, 10.37, 6.128], [3.347, 1.362, 0.595], [2.649, 4.356, 0.233], [2.366, 3.649, 5.427], [0.553, 8.359, 8.346], [0.066, 3.466, 0.726], [2.679, 9.407, 7.158], [9.69, 10.918, 5.145], [9.074, 2.486, 3.45], [7.991, 0.937, 8.827], [0.889, 3.455, 3.153], [6.31, 6.872, 7.72], [4.797, 3.796, 6.938], [6.031, 2.967, 1.004], [0.862, 6.116, 3.0], [6.246, 7.019, 2.596], [4.751, 0.795, 6.132], [8.512, 8.201, 8.382], [8.732, 4.812, 1.559], [4.846, 8.815, 5.709], [7.179, 4.493, 3.798], [10.316, 8.249, 5.895], [2.236, 6.553, 4.989], [6.392, 0.355, 0.404], [1.12, 8.912, 2.206], [7.908, 4.784, 6.846], [0.905, 0.791, 2.995], [3.982, 2.747, 3.374], [2.635, 0.954, 8.875], [4.867, 5.667, 5.059], [5.596, 10.081, 8.375], [9.114, 8.408, 2.497], [1.738, 9.032, 4.768], [6.8, 8.5, 0.486], [6.83, 10.238, 3.115], [8.738, 2.077, 0.578], [4.13, 8.302, 3.345], [3.176, 6.896, 1.327], [10.498, 2.805, 9.257], [6.553, 1.902, 3.403], [10.041, 5.48, 8.737], [4.27, 9.929, 1.294], [3.378, 0.245, 3.447], [2.194, 0.932, 5.727], [0.826, 5.77, 6.711], [8.362, 6.413, 10.436], [5.597, 5.672, 9.923], [10.656, 0.056, 8.336]], "Y": [[4.454, 10.69, 10.148], [3.492, 6.125, 10.083], [5.486, 3.437, 4.779], [10.092, 7.751, 9.967], [3.318, 2.153, 7.224]]}}, "structure_relaxed_by_dft": {"cubic_cell_side_angstrom": 10.896, "positions_angstrom": {"Hf": [[7.553, 3.323, 2.215], [1.269, 7.787, 6.472], [6.824, 2.055, 10.287], [4.907, 8.036, 1.379], [3.431, 10.212, 5.192], [7.974, 9.811, 1.474], [1.205, 4.959, 1.376], [6.408, 0.684, 7.304], [0.235, 4.105, 7.815], [10.43, 1.918, 2.065], [7.844, 0.533, 4.346], [6.829, 7.35, 9.688], [5.63, 7.358, 4.474], [1.564, 10.137, 8.627], [2.238, 2.035, 4.021], [9.716, 0.882, 9.913], [2.23, 7.588, 3.133], [9.398, 4.547, 10.464], [0.691, 4.935, 4.71]], "Lu": [[6.303, 4.562, 8.187], [2.103, 10.591, 1.414], [8.562, 6.722, 6.671], [1.911, 2.482, 10.32], [5.011, 1.068, 2.137], [8.367, 6.455, 3.053], [9.315, 9.874, 7.009], [8.692, 3.611, 5.31], [10.563, 9.632, 3.706], [3.26, 5.267, 6.466], [4.646, 8.269, 7.711]], "O": [[9.233, 0.184, 2.533], [4.683, 8.063, 10.066], [2.16, 3.772, 8.357], [3.063, 6.788, 7.939], [2.275, 9.606, 10.328], [7.727, 3.765, 9.622], [7.549, 7.329, 4.932], [0.479, 0.931, 0.319], [5.431, 1.922, 8.835], [7.246, 2.041, 5.864], [10.673, 3.41, 6.016], [9.662, 5.53, 4.686], [9.31, 9.924, 10.723], [0.201, 6.049, 0.107], [7.399, 10.323, 6.11], [3.353, 1.355, 0.592], [2.681, 4.328, 0.234], [2.348, 3.621, 5.412], [0.5, 8.378, 8.3], [0.086, 3.47, 0.718], [2.678, 9.374, 7.127], [9.671, 0.04, 5.161], [9.069, 2.519, 3.434], [7.987, 0.923, 8.791], [0.9, 3.443, 3.132], [6.308, 6.83, 7.703], [4.778, 3.768, 6.901], [6.018, 2.951, 0.99], [0.813, 6.101, 2.977], [6.225, 6.984, 2.568], [4.735, 0.763, 6.111], [8.471, 8.198, 8.401], [8.759, 4.799, 1.556], [4.843, 8.789, 5.689], [7.168, 4.509, 3.78], [10.275, 8.241, 5.865], [2.216, 6.52, 4.954], [6.434, 0.338, 0.414], [1.095, 8.882, 2.194], [7.864, 4.747, 6.836], [0.876, 0.769, 3.008], [3.968, 2.732, 3.373], [2.662, 0.936, 8.858], [4.841, 5.67, 5.046], [5.596, 10.047, 8.369], [9.08, 8.412, 2.478], [1.725, 8.995, 4.752], [6.78, 8.478, 0.493], [6.767, 10.207, 3.113], [8.728, 2.081, 0.576], [4.104, 8.282, 3.328], [3.135, 6.843, 1.337], [10.464, 2.823, 9.248], [6.561, 1.911, 3.392], [9.99, 5.487, 8.683], [4.282, 9.898, 1.292], [3.349, 0.234, 3.422], [2.178, 0.906, 5.713], [0.834, 5.748, 6.688], [8.369, 6.41, 10.453], [5.582, 5.664, 9.924], [10.672, 0.114, 8.317]], "Y": [[4.448, 10.66, 10.128], [3.465, 6.102, 10.06], [5.472, 3.462, 4.754], [10.073, 7.767, 9.98], [3.305, 2.128, 7.191]]}}, "run_times": ["melt and quench on the learned potential PET-MAD-S 1.6 (with VASP's single points, to correct its pressure), 6 runs (97 to 102 atoms): 6,865 to 13,075 s each on 4 vCPUs (AMD EPYC).", "r²SCAN+rVV10 relaxation in VASP, 6 runs (97 to 102 atoms): 1,519 to 4,811 s each on 16 vCPUs (AMD EPYC, Intel Xeon).", "r²SCAN response to a field in VASP, 4 runs (97 to 102 atoms): 1,774 to 4,717 s each on 16 vCPUs (AMD EPYC, Intel Xeon).", "r²SCAN+rVV10 force constants in VASP, 4 runs (97 to 102 atoms): 1,104 to 1,655 s each on 16 vCPUs (AMD EPYC, Intel Xeon).", "r²SCAN+rVV10 elastic constants in VASP, 6 runs (97 to 102 atoms): 1,564 to 3,390 s each on 16 vCPUs (AMD EPYC, Intel Xeon).", "HSE06 levels in VASP, 4 runs (97 to 102 atoms): 650 to 951 s each on 16 vCPUs (AMD EPYC).", "r²SCAN optical spectrum in VASP, 4 runs (97 to 102 atoms): 1,102 to 2,436 s each on 16 vCPUs (AMD EPYC, Intel Xeon)."]}